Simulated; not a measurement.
{"formula": "K2ZnPu3O12", "space_group": "P-1", "property": "magnetic ground state among collinear orders", "method": {"name": "r²SCAN+U (U = 1 eV on Pu)", "program": "dft", "known_error": "Our tests don't give its error for the magnetic order of a compound of Np or Pu, and it can choose the wrong order, or give one to a crystal that really has none."}, "notes": ["The moments are spins alone, and a site's is that within a sphere whose radius is about 0.4 of its atom's shortest bond.", "A label such as Pu1 counts that element's sites, in the structure's order.", "The values with spin–orbit coupling rest on a further run, with no atom moved and the spins started along c. All the others leave it out. A small change in an actinide's spin doesn't show that the coupling matters little.", "The moments on plutonium are the spins alone, without the orbital moment, which opposes the spin and is usually as large or larger. The real moments on plutonium, and their order, may be quite different, or they may vanish.", "With spin–orbit coupling a gap in r²SCAN+U is usually too narrow, so it needn't be nearer the real one than the gap without.", "With a U, an order of the f orbitals can distort a crystal far more than it really does."], "caution": "Some of these results are doubtful; see the notes after them.", "values": {"magnetic_order": "ferrimagnetic", "kind_of_order_is_decided_in_this_method": true, "net_moment_μB_per_formula_unit": 2.0, "magnetisation_T": 0.076, "site_moments_μB": {"Pu1": 1.18, "Pu3": 1.76, "Pu2": -1.08, "O2": 0.05, "O3": -0.06, "O6": -0.1, "O5": -0.11, "O4": 0.05, "O1": -0.04}, "with_spin_orbit": {"sizes_of_spin_moments_μB": {"Pu": {"from": 1.0, "to": 1.6}}, "net_spin_moment_μB_per_formula_unit": 1.89}, "without_it_on_the_same_k_points": {"sizes_of_spin_moments_μB": {"Pu": {"from": 1.08, "to": 1.76}}, "net_spin_moment_μB_per_formula_unit": 2.0}, "list_of_orders": [{"order": "the ground state's order (spins opposed in none of the Pu1–Pu3 pairs at 3.91 Å, all of the Pu2–Pu3 pairs at 3.92 Å, all of the Pu1–Pu2 pairs at 3.96 Å, all at 6.19 Å and none of the Pu1–Pu3 pairs at 6.21 Å)", "energy_meV_per_magnetic_atom": -5.9}, {"order": "spins opposed in none of the Pu1–Pu3 pairs at 3.91 Å, all of the Pu2–Pu3 pairs at 3.92 Å, all of the Pu1–Pu2 pairs at 3.96 Å, none at 6.19 Å and all of the Pu1–Pu3 pairs at 6.21 Å", "energy_meV_per_magnetic_atom": -5.4}, {"order": "spins opposed in none of the Pu1–Pu3 pairs at 3.91 Å, half of the Pu2–Pu3 pairs at 3.92 Å, half of the Pu1–Pu2 pairs at 3.96 Å, half at 6.19 Å and all of the Pu1–Pu3 pairs at 6.21 Å", "energy_meV_per_magnetic_atom": -3.0}, {"order": "parallel spins", "energy_meV_per_magnetic_atom": 0}, {"order": "spins opposed in all of the Pu1–Pu3 pairs at 3.91 Å, none of the Pu2–Pu3 pairs at 3.92 Å, all of the Pu1–Pu2 pairs at 3.96 Å, all at 6.19 Å and all of the Pu1–Pu3 pairs at 6.21 Å", "energy_meV_per_magnetic_atom": 1.3}]}, "structure": {"cell": {"a": 7.322, "b": 7.345, "c": 7.354, "alpha": 65.18, "beta": 64.46, "gamma": 64.59}, "sites": [["K", "2i", 0.3179, 0.5018, 0.3289], ["Zn", "1a", 0, 0, 0], ["Pu", "1b", 0, 0, 0.5], ["Pu", "1c", 0, 0.5, 0], ["Pu", "1d", 0.5, 0, 0], ["O", "2i", 0.0487, 0.689, 0.6724], ["O", "2i", 0.0506, 0.6895, 0.0675], ["O", "2i", 0.0629, 0.0579, 0.6853], ["O", "2i", 0.3041, 0.3487, 0.9328], ["O", "2i", 0.3199, 0.9172, 0.3214], ["O", "2i", 0.3292, 0.9206, 0.945]], "relaxed_in": "r²SCAN+U (U = 1 eV on Pu)", "starting_structure": "a calculated one from the Alexandria database"}, "ground_state": {"method": "r²SCAN+U", "program": "dft", "energy_above_hull_meV_per_atom": 132}, "notes_on_the_results": {"notes": ["By their coarse meshes of k-points, the list's energies can be several meV off.", "The crystal's relaxation began in space group R-3m with 18 atoms in the primitive cell, and didn't keep that symmetry.", "Spins are opposed in all of the Pu2–Pu3 pairs at 3.92 Å and in all of the Pu1–Pu2 pairs at 3.96 Å.", "This is the lowest state found from 21 collinear starts. The list's distances and energies, per Pu, are from rougher runs with fewer k-points, on the structure relaxed from parallel spins. With the two compared states relaxed and with the full k-points, this state lies 6.1 meV per Pu below parallel spins. The list leaves out further states, from −2.5 up.", "The electrons with a U may settle in several states, and this is the lowest that a search found in this cell. The orbitals with a U have less symmetry than the starting structure, and the atoms were free to follow."]}}